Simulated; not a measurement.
{"formula": "CsH", "space_group": "Fm-3m", "property": "relaxed structure and ground state", "method": {"name": "BEEF-vdW", "program": "VASP 6.6.1", "in_general": "The crystal is relaxed with density functional theory in VASP, a plane-wave PAW code, using BEEF-vdW, a nonlocal van der Waals functional that was trained on molecules, solids and surfaces, with spin. DFT starts from a learned potential's guess (PET-MAD or PET-OMat) where that lies near the starting structure, and from the starting structure too where the guess goes far. A few collinear magnetic orders are tried wherever a moment survives, and the relaxation keeps the starting symmetry unless such an order lowers it. All this is at 0 K, for perfectly ordered crystals, without zero-point energy, spin–orbit coupling or a Hubbard U. VASP gives the energies, forces and stresses, and our own optimiser moves the atoms and the cell, with the stress corrected for the finite cutoff."}, "values": {"volume_Å3_per_atom": 34.69, "density_g_per_cm3": 3.2, "formation_energy_eV_per_atom": -0.217, "band_gap_eV": 2.59, "least_direct_gap_eV": 2.59, "magnetic_order": "none"}, "structure": {"cell": {"a": 6.523}, "sites": [["Cs", "4a", 0, 0, 0], ["H", "4b", 0.5, 0.5, 0.5]], "relaxed_in": "BEEF-vdW", "starting_structure": "a measured one from the Crystallography Open Database", "before_relaxation": {"space_group": "Fm-3m", "cell": {"a": 6.376}, "sites": [["Cs", "4a", 0, 0, 0], ["H", "4b", 0.5, 0.5, 0.5]]}}, "measured": ["Measured at an unlisted temperature: a = 6.376 Å (Wyckoff, Crystal Structures, volume 1, 1963; COD 9008622). The relaxed volume is 7.1% larger."], "notes_on_the_results": {"notes": ["Relaxed CsH: space group Fm-3m, 2 atoms in the primitive cell, 34.69 Å³ per atom, 3.20 g/cm³", "Neighbours: Cs has 6 H at 3.26 Å [CsH₆ octahedron]. H has 6 Cs at 3.26 Å.", "Formation energy: −0.217 eV per atom, from bcc Cs (space group Im-3m) and H₂ molecules.", "Magnetism: no moments survive from a start with parallel spins.", "Band gap (BEEF-vdW): 2.59 eV, direct, at L."]}, "run_times": {"this_calculation": ["VASP, BEEF-vdW single point (2 atoms, 4×4×4 k-mesh, spin-polarised, light settings): 14 s on 16 vCPUs (AMD EPYC).", "The learned potential PET-OMat, finite-difference Hessian to precondition DFT's relaxation, 2 runs (2 atoms): 8 to 11 s each on 4 vCPUs (AMD EPYC).", "VASP, BEEF-vdW relaxation, 2 runs (2 atoms, 3 steps): 31 s (4×4×4 k-mesh) and 38 s (7×7×7 k-mesh) on 16 vCPUs (AMD EPYC).", "VASP, BEEF-vdW single point with band energies (2 atoms, 5×5×5 k-mesh, bands at 72 k-points): 46 s on 16 vCPUs (AMD EPYC).", "Together these used 36 vCPU-minutes."]}}